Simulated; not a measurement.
{"fragment": "SiH2I2", "formula": "SiH2I2", "face": "MnP-type RhSi(011)", "about": "Part of a network of reactions for the thermal atomic layer deposition of RhSi on itself. The slab was cut from the crystal at rev-vdW-DF2's lattice (a = 5.570, b = 3.107, c = 6.393 Å), and is 7.0 Å thick, with its lowest 50% of atoms held and Si outermost. In rev-vdW-DF2 it had the lowest surface energy of 38 endings of 9 low-index faces that aren't polar, each in its smallest cell, at chemical potentials midway between those of the film's equilibria with its two neighbouring solids. In rev-vdW-DF2's tests of this slab with Cl, CO and an adatom, a finer k-mesh than the energies' moved an energy of adsorption by up to 0.02 eV (1.2%), and more held layers by 0.05 eV (3.8%), where the percentages are of those energies' mean size. The film is taken to be this form of the crystal, though it may grow in another, or be amorphous.", "method": "Plane-wave PAW DFT. rev-vdW-DF2 made the structures and vibrations, from starts that learned potentials proposed, and r²SCAN+rVV10, optB88-vdW and RPBE are single points on those structures. optB88-vdW is close kin to rev-vdW-DF2, so their agreement shows little, and RPBE has no dispersion, so it binds large fragments too weakly. A star marks what is adsorbed. Each fragment is alone in its cell on a clean face, where a film that grows is crowded and rough. Energies are electronic, with no zero-point energy unless they say so. The slab is Rh48Si48, with its lowest 48 atoms held, in a cell of 1.58 nm² by 25 Å, with a dipole correction. Its k-mesh is 2×2 shifted for structures and 2×2 shifted for energies, which are extrapolated from a Gaussian smearing of 0.2 eV. Each energy had a search for lower electronic states. rev-vdW-DF2's also tested for a magnet, and the other methods have spin only where it found one. Free molecules and solids were relaxed in rev-vdW-DF2 too, in cells and meshes of their own, and each method has one cutoff for them and the slab. Atoms count as bonded within 1.22 times the sum of their covalent radii plus 0.1 Å, and hollows of different stacking aren't told apart. Wavenumbers are with the slab held still, so by the reduced mass the stretch of a bond to one of its atoms is too low, by up to about half where that atom is much the lighter.", "search": "The learned potential PET-MAD relaxed 112 starts, which were made by bringing the free molecule down onto the face, so a form that lies behind a barrier isn't among them. It then tried 64 changes to the lowest. Another learned potential relaxed 144 more starts. DFT relaxed 5 of the proposed structures.", "known_errors": ["Against 9 binding energies of H, O and small molecules on Ru, Rh and Ir, derived from measurements, the mean absolute error was 0.33 eV (29% of the mean size) in rev-vdW-DF2, 0.49 (43%) in r²SCAN+rVV10, 0.33 (29%) in optB88-vdW and 0.29 (25%) in RPBE. In rev-vdW-DF2, all of them were too strong. RPBE's error is mostly that of NH₃ and two alkanes, which it binds too weakly or not at all. In rev-vdW-DF2, 7 differences between them of over 0.2 eV (0.61 on average) were 25% off, and 100% had the right sign. So rev-vdW-DF2 missed our pass mark (0.2 eV and 25%, with differences under 50% off and 85% right in sign). Trends between faces are barely tested. No measured case had a halogen, a precursor or a large ligand, or was on Mo or a compound.", "A random 75 early fragments were searched again, about three times as hard and from another seed. In rev-vdW-DF2 that found a state over 0.1 eV lower (3% of a mean formation energy) in 6 of them, by at most 0.8 eV. The larger ones among them had had about 50 to 65 starts on PET-MAD, where later ones have 112."], "first_starts_that_became_something_else_on_PET-MAD": {"SiHI2* + H*": 9, "SiHI* + H* + I*": 4, "SiH2I* + I*": 2}, "adsorption_energy_eV": {"reaction": "SiH2I2(g) → SiH2I2*", "rev-vdW-DF2": -0.77, "r²SCAN+rVV10": -0.83, "optB88-vdW": -0.83, "RPBE": 0.29, "range": "1.12 eV, 165% of their mean size (0.06 eV without RPBE)", "signs": "differ, but only by RPBE's"}, "formation_energy_eV": {"reaction": "2 HI(g) + SiH4(g) → SiH2I2* + 2 H2(g)", "rev-vdW-DF2": -2.11, "r²SCAN+rVV10": -2.23, "optB88-vdW": -2.19, "RPBE": -0.94, "range": "1.29 eV, 69% of their mean size (0.12 eV without RPBE)", "signs": "agree"}, "desorption": {"about": "Whole, by detailed balance with an ideal gas, assuming that every collision sticks with no barrier, on 15 sites a nm². It may react sooner. The adsorbate's atoms vibrate harmonically on a rigid slab, with imaginary modes and those under 50 cm⁻¹ raised to that, which understates the entropy of what is loosely bound.", "°C": [200, 300, 400], "rev-vdW-DF2_zero_point_change_on_adsorbing_eV": -0.02, "free_energy_of_adsorption_at_10_Pa_eV": {"rev-vdW-DF2": [0.5, 0.76, 1.02], "r²SCAN+rVV10": [0.44, 0.7, 0.96], "optB88-vdW": [0.45, 0.7, 0.96]}, "log10_rate_constant_per_s": {"rev-vdW-DF2": [9.0, 10.3, 11.2], "r²SCAN+rVV10": [8.4, 9.8, 10.8], "optB88-vdW": [8.4, 9.8, 10.8], "range": [0.6, 0.5, 0.4]}, "unbound_at_this_structure_or_too_weakly_bound_for_a_rate_in": ["RPBE"]}, "in_rev-vdW-DF2": {"bonded": "I to 1 Rh", "bonds_to_the_slab_Å": {"I1–Rh(s)": [3.21]}, "own_bonds_Å": {"I1–Si2": 2.48, "Si2–H3": 1.49, "Si2–H4": 1.53, "Si2–I5": 2.48}, "bader_charge_e": 0.09, "bader_charges_e": {"I1": -0.42, "Si2": 2.13, "H3": -0.61, "H4": -0.57, "I5": -0.44}, "work_function_eV": {"clean": 4.84, "with_it": 4.44}, "d_band_centre_of_the_bonded_atoms_when_clean_eV": -2.07, "largest_move_of_a_slab_atom_Å": 0.07, "wavenumbers_cm-1": "19 22 24 39 44 79 139 290 352 468 580 694 811 1791 2161", "poses_and_their_eV_above_it_on_the_structures_mesh": [["I to 1 Rh", 0.0], ["H to 1 Rh", 0.01], ["I to 1 Rh (×2)", 0.02]], "structure_Å": "I1 0.00 0.00 2.58; Si2 2.17 1.18 2.73; H3 2.09 2.12 3.89; H4 2.49 1.88 1.40; I5 4.01 -0.41 3.22; Rh(s) -0.90 0.34 -0.48"}, "doubts": ["Some of these results are doubtful; see the notes after them."], "notes_on_the_results": {"doubts": ["In DFT 1 of its 5 starts didn't stay whole, and the lowest of those became SiHI2* + H*, so this minimum may be a high and short-lived one, whose energy is no guide to how strongly the face binds it."]}, "run_times": ["a search for a fragment's poses with the learned potential PET-MAD (101 atoms): 701 s on 16 vCPUs (AMD EPYC).", "relaxations with a learned potential, and not DFT (101 atoms): 36 s on one shared H100.", "rev-vdW-DF2 relaxation of a slab, 6 runs (96 to 101 atoms): 34 to 457 s each on 16 vCPUs (AMD EPYC, Intel Xeon).", "rev-vdW-DF2 single point on a slab, with a search for lower electronic states, 4 runs (96 to 101 atoms): 30 to 483 s each on 16 vCPUs (AMD EPYC, Intel Xeon).", "r²SCAN+rVV10 single point on a slab, with a search for lower electronic states, 2 runs (96 to 101 atoms): 138 to 170 s each on 16 vCPUs (AMD EPYC).", "optB88-vdW single point on a slab, with a search for lower electronic states, 2 runs (96 to 101 atoms): 26 to 56 s each on 16 vCPUs (AMD EPYC).", "RPBE single point on a slab, with a search for lower electronic states, 2 runs (96 to 101 atoms): 19 to 26 s each on 16 vCPUs (AMD EPYC).", "rev-vdW-DF2 force constants of an adsorbate by finite differences in the DFT code (101 atoms): 749 s on 16 vCPUs (AMD EPYC)."]}